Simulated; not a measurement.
{"formula": "AgB3O5", "space_group": "Pna2_1", "property": "electric field gradients and quadrupole couplings", "method": {"name": "r²SCAN", "program": "dft", "known_error": "In our tests on 74 crystals, 83 quadrupole couplings of various elements lay typically 10% from the measured ones, and within 25% four times in five, though small ones can be far off."}, "notes": ["The gradients are for atoms at rest. Vzz is the tensor's principal value of largest size. A coupling is the size of eQVzz/h, for the isotope's tabulated quadrupole moment Q (Stone, IAEA, INDC(NDS)-0833, 2021). A site's number counts its element's sites in the structure's order.", "The remaining notes are on the crystal's structure and ground state.", "r²SCAN puts Cu's and Ag's filled d levels too high, so such a compound's gap is typically 0.8 to 1.5 eV too narrow, and can close."], "caution": "Some of these results are doubtful; see the notes after them.", "structure": {"cell": {"a": 10.349, "b": 8.317, "c": 3.874}, "sites": [["Ag", "4a", 0.0776, 0.0877, 0], ["B", "4a", 0.028, 0.3981, 0.4226], ["B", "4a", 0.1636, 0.7447, 0.1554], ["B", "4a", 0.1861, 0.4584, 0.9647], ["O", "4a", 0.035, 0.7448, 0.0617], ["O", "4a", 0.0727, 0.5072, 0.7214], ["O", "4a", 0.1324, 0.3518, 0.2137], ["O", "4a", 0.2058, 0.8882, 0.2849], ["O", "4a", 0.2352, 0.6095, 0.1166]], "relaxed_in": "r²SCAN", "starting_structure": "a calculated one from the Materials Project"}, "values": {"sites": {"Ag": {"Vzz_1e21_V_per_m2": -5.39, "asymmetry": 0.2}, "B1": {"Vzz_1e21_V_per_m2": -0.94, "asymmetry": 0.39, "Vzz_axis": "at 20° to its shortest bond (to O)", "isotope": "11B", "quadrupole_coupling_size_MHz": 0.926, "highest_NQR_line_MHz": 0.474}, "B2": {"Vzz_1e21_V_per_m2": 2.45, "asymmetry": 0.09, "Vzz_axis": "at 89° to its shortest bond (to O)", "isotope": "11B", "quadrupole_coupling_size_MHz": 2.4, "highest_NQR_line_MHz": 1.2}, "B3": {"Vzz_1e21_V_per_m2": 0.76, "asymmetry": 0.66, "Vzz_axis": "towards a neighbouring O", "isotope": "11B", "quadrupole_coupling_size_MHz": 0.744, "highest_NQR_line_MHz": 0.398}, "O1": {"Vzz_1e21_V_per_m2": 7.31, "asymmetry": 0.44, "isotope": "17O", "quadrupole_coupling_size_MHz": 4.52, "highest_NQR_line_MHz": 1.31}, "O2": {"Vzz_1e21_V_per_m2": -12.1, "asymmetry": 0.14, "isotope": "17O", "quadrupole_coupling_size_MHz": 7.47, "highest_NQR_line_MHz": 2.23}, "O3": {"Vzz_1e21_V_per_m2": 9.2, "asymmetry": 0.82, "isotope": "17O", "quadrupole_coupling_size_MHz": 5.7, "highest_NQR_line_MHz": 1.55}, "O4": {"Vzz_1e21_V_per_m2": 9.61, "asymmetry": 0.35, "isotope": "17O", "quadrupole_coupling_size_MHz": 5.95, "highest_NQR_line_MHz": 1.74}, "O5": {"Vzz_1e21_V_per_m2": 8.53, "asymmetry": 0.42, "isotope": "17O", "quadrupole_coupling_size_MHz": 5.28, "highest_NQR_line_MHz": 1.54}}}, "ground_state": {"method": "r²SCAN", "program": "dft", "energy_above_hull_meV_per_atom": 7, "magnetic_order": "none"}, "notes_on_the_results": {"notes": ["By Löwdin's projections, B1's p orbital along the axis of Vzz holds 0.60 electrons, and the two across it 0.57 each on average; B2's p orbital along the axis of Vzz holds 0.52 electrons, and the two across it 0.62 each on average; B3's p orbital along the axis of Vzz holds 0.56 electrons, and the two across it 0.59 each on average. These counts move charge from anions to cations, so they compare only between sites with like neighbours, and to about 0.03 electron. In our tests an imbalance of under 0.2 electron followed the gradient poorly.", "Where the asymmetry is near 1, Vzz's sign and axis say little.", "The remaining notes are on the crystal's structure and ground state.", "The crystal lies 7 meV per atom above another structure of this formula, one built by analogy with a form of LiB₃O₅, in space group Pna2_1 too but 11% larger in volume."]}, "run_times": {"this_property": ["r²SCAN single point with electric field gradients (36 atoms, 120 k-points): 15 s on 16 vCPUs (AMD EPYC).", "r²SCAN single point (36 atoms, 120 k-points): 20 s on 16 vCPUs (AMD EPYC).", "Together these used 9.3 vCPU-minutes."]}}